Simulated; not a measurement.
{"formula": "KNiF3", "space_group": "Pm-3m", "property": "surface energy and band edges", "of": {"face": "(2 1 0)", "terminations": ["KF, with NiF2 at 0.90 Å beneath it as cut", "NiF2, with KF at 0.90 Å beneath it as cut"]}, "method": {"name": "r²SCAN+U (U = 2.4 eV on Ni) on a slab, with HSE06 for the band edges that are marked so", "program": "dft", "known_error": "Magnets with a gap are untested, and on ten faces of other crystals ionisation energies were on average 0.8 eV too low in r²SCAN and 0.4 eV off in HSE06, and up to 1.7 and 1.1 too low. No slab in those tests had a U."}, "notes": ["The slab was started in the crystal's magnetic order, and no other was tried at the face.", "The band edges are the crystal's own, and leave out the face's states in the gap, which either side may hold.", "The moments are sizes, for each element's outermost atoms, however deep those lie. Each is within a sphere whose radius is about 0.4 of its atom's shortest bond, so a change in that bond at the face changes the value by that alone.", "The cut breaks 27.7 K–F (2.84 Å) and 8.3 Ni–F (2.01 Å) bonds per nm², for the two new faces together.", "The slab's two sides differ, so its energy and stress are their means, and any pair of numbers is in the order of the terminations.", "With a U, the d or f electrons at a face may have several states, and no other was sought.", "The slab is bare and stoichiometric. A learned potential (PET-OMat) chose its cut and starting positions, from which r²SCAN+U relaxed it, with its middle held. A reconstruction may have been missed.", "The remaining notes are on the crystal's structure and ground state.", "In our tests on five chlorides and bromides, the gap in r²SCAN with a U was up to 1.5 eV too narrow. We have tested no fluoride, whose gap may be several eV too narrow.", "r²SCAN+U can choose the wrong magnetic order, or give one to a crystal that really has none."], "caution": "Some of these results are doubtful; see the notes after them.", "structure": {"cell": {"a": 4.016}, "sites": [["K", "1a", 0, 0, 0], ["Ni", "1b", 0.5, 0.5, 0.5], ["F", "3c", 0, 0.5, 0.5]], "relaxed_in": "r²SCAN+U (U = 2.4 eV on Ni)", "starting_structure": "a measured one from the Crystallography Open Database", "slab": {"atoms": 90, "thickness_A": 16.2, "surface_cell": {"a": 8.03, "b": 9.84, "gamma": 114.1}}}, "values": {"mean_surface_energy_J_per_m2": 0.93, "ionisation_energy_eV": [6.41, 7.07], "electron_affinity_eV": [1.3, 1.96], "ionisation_energy_hse06_eV": [6.96, 7.59], "electron_affinity_hse06_eV": [0.75, 1.39], "filled_surface_states_above_valence_top_eV": 0.84, "empty_surface_states_below_conduction_bottom_eV": 1.76, "mean_tensile_surface_stress_averaged_over_directions_N_per_m": 0.2, "outer_atoms_move_out_from_slab_middle_A": [{"K": -0.24, "F": -0.06}, {"Ni": -0.15, "F": {"least": -0.16, "greatest": 0.14}}], "moment_within_spheres_of_topmost_atoms_μB": [{"Ni": 1.67}, {"Ni": 1.65}], "their_moment_within_spheres_in_the_crystal_μB": [{"Ni": 1.74}, {"Ni": 1.74}]}, "ground_state": {"method": "r²SCAN+U", "program": "dft", "energy_above_hull_meV_per_atom": 0, "magnetic_order": "antiferromagnetic"}, "notes_on_the_results": {"notes": ["The crystal itself has a stress across the face that comes to 0.5 N/m, so the surface stress may be off by about as much.", "Another cut of this face gives 0.86 J/m².", "The remaining notes are on the crystal's structure and ground state.", "Learned potentials relaxed some other structures of this formula and put them higher, and DFT didn't calculate them, so one may still be lower."]}, "run_times": {"this_property": ["The learned potential PET-OMat, first guess at the structure, which DFT may not use (10 atoms): 7 s on 4 vCPUs (AMD EPYC).", "The learned potential PET-OMat, screening and relaxations of candidate slabs, 3 runs (at most 96 atoms): from 55 s (1 face) to 3.2 min (7 faces) on 16 vCPUs (AMD EPYC), summing to 5.9 min.", "r²SCAN+U single point, 12 runs (spin-polarised, cell with vacuum): from 22 s (50 atoms, 16 k-points) to 1.9 min (90 atoms, 9 k-points) on 16 vCPUs (AMD EPYC), summing to 11 min.", "r²SCAN+U single point (30 atoms, 9 k-points, spin-polarised, cell with vacuum): 21 s on 4 vCPUs (AMD EPYC).", "r²SCAN+U single point, 4 runs (spin-polarised): from 6 s (10 atoms, 96 k-points) to 31 s (10 atoms, 126 k-points) on 4 vCPUs, summing to 75 s.", "r²SCAN+U relaxation in a fixed cell (30 atoms, 9 k-points, spin-polarised, cell with vacuum, 4 steps): 4 s on one H100 GPU.", "r²SCAN+U relaxation in a fixed cell, 7 runs (spin-polarised, cell with vacuum): from 24 s (50 atoms, 9 k-points, 5 steps) to 2.0 min (90 atoms, 4 k-points, 5 steps) on 16 vCPUs (AMD EPYC), summing to 7.3 min.", "r²SCAN+U single point with band energies, 4 runs (spin-polarised, cell with vacuum): from 50 s (50 atoms, 16 k-points, bands at 17 k-points) to 3.9 min (90 atoms, 9 k-points, bands at 15 k-points) on 16 vCPUs (AMD EPYC), summing to 9.2 min.", "r²SCAN+U single point with band energies (10 atoms, 4×4×4 k-mesh, bands at 1 k-point, spin-polarised): 6 s on 4 vCPUs (AMD EPYC).", "HSE06 single point (10 atoms, 4×4×4 k-mesh, spin-polarised): 9 s on 16 vCPUs (Intel Xeon).", "HSE06 single point, 4 runs (spin-polarised, cell with vacuum): from 81 s (30 atoms, 9 k-points) to 3.5 min (60 atoms, 4 k-points) on 16 vCPUs (AMD EPYC), summing to 11 min.", "Together these used 12 vCPU-hours and 4 s of an H100.", "These runs were for 4 cuts of its faces together."]}}